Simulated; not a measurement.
{"material": "amorphous SiO₂/largely crystalline HfO₂ with an oxide layer of 50% Nb and 50% Zr, at 10.9×10¹⁴ cations/cm²", "family": "thinner and thicker dipole layers between amorphous silica and largely crystalline hafnia", "design": {"dopant": "Zr", "codopant": "Nb", "share": 50, "cations": 12}, "added_cations_1e14_per_cm2": {"Nb": 5.44, "Zr": 5.44}, "method": "Learned potentials made this structure. NEP89 quenched the two films, and PET-MAD relaxed them, and then, with every mass set to 25 u, melted the middle of the stack at 5000 K, held it at 3200 K for 4.5 ps, cooled it to 1400 K in 9 ps and then to 100 K, and relaxed it. r²SCAN at 500 eV (PAW, Γ point, dipole correction) then relaxed it for up to 12 steps, towards 0.12 eV/Å. Atoms tagged 0 stayed where the potentials put them, and those tagged 2 moved as one body. The undoped stacks' and crystalline oxides' values were calculated beforehand in the DFT code, with the same PAW files. A threshold shift is the vacuum step of a blank, which is the same stack with a layer of HfO₂, less this stack's. The blank's layer has as many cations as this one. What HSE06 adds to the blank is taken from a blank with eight. No cell was tested for whether bonds still join the silica to the hafnia.", "check_against_measurements": "At this dose the method failed its check. With La, Al and Y, mean shifts from the blank were 0.37 V off, where predicting no shift gives 0.29, though the three came out in the measured order. From the stack with no layer, which wasn't the check's zero, they were 0.20 V off. The measured values were interpolated or scaled from other doses, and the other elements and quantities are unchecked at this one. No measured shift was compared for Nb. No measured shift was compared for Zr.", "limits": "There is no silicon channel, gate metal or fixed charge, and the layer was put at the interface by hand. The potentials have no explicit long-range electrostatics. PET-MAD's energies favour large dipoles more than r²SCAN's do, so it probably exaggerates differences between layers. The slab's free faces can set its gap. The melt's height is fixed by an assumed volume for each oxide, which the added thickness mostly repeats.", "note": "This is one small glass. Its step scatters from glass to glass by 0.6 to 1.2 V, depending on the layer, so only the mean of many is a prediction. A state's shares are as the DFT code divides it among the atoms, and another division would give other shares.", "zero_of_the_shifts": "The blank only adds HfO₂ to HfO₂, which should shift nothing, yet its vacuum step lies 0.41 ± 0.05 V from that of the stack with no layer, for an unknown cause. So the zero of these shifts is unsure by about that much, and those from the blank were mostly more negative than the measured ones. This layer's mean shift is negative from the blank and positive from the stack with no layer, so the calculation doesn't show which way it moves a threshold.", "threshold_shift_of_all_cells_V": {"mean": -0.252, "standard_error": 0.07, "cells": 127, "mean_from_the_stack_with_no_layer": 0.148}, "r2SCAN": {"vacuum_step_hafnia_less_silica_eV": -1.692, "slab_gap_eV": 3.52, "highest_filled_state_shares": {"Si": 0.0, "O": 0.94, "Hf": 0.03, "Zr": 0.02, "Nb": 0.01}, "lowest_empty_state_shares": {"Si": 0.0, "O": 0.29, "Hf": 0.03, "Zr": 0.06, "Nb": 0.61}, "threshold_shift_V": -0.89, "largest_force_left_eV_per_angstrom": 0.092, "dopants": {"Nb": {"effective_coordination_number": 4.77, "oxygen_bond_angstrom": 1.929, "share_of_its_oxygens_on_Si": 0.17, "share_of_its_oxygens_on_Hf": 0.45}, "Zr": {"effective_coordination_number": 5.75, "oxygen_bond_angstrom": 2.108, "share_of_its_oxygens_on_Si": 0.29, "share_of_its_oxygens_on_Hf": 0.39}}, "Si_O_Si_bridges": 42, "oxygens_on_one_Si": 12, "O_O_bonds": 0}, "structure_from_the_learned_potentials": {"cell_angstrom": [10.5, 10.5, 31.0], "elements": "Si O O O O O Si O O O O O Si Si O Si O O O Si O O O Si O Si Si Si O O Si Si O Si Si Si O O O Si Si O Si O O Si O O O O O Si O Si O O O O Si O Si O Si O O O O O O O O O O O O O O O Hf Hf O O O O O Hf Hf Hf Hf O O O O O O O Hf O Hf Hf O Hf O Hf Hf O O O O O Hf O O O O O O Hf O O O Hf O O Hf Hf O Hf O O Hf O Hf Hf O Hf O O O O O O Hf Hf O O O O O O O O O O O Zr O O Zr Zr O O O O O O Zr O Nb Nb O Zr O O O O O Nb Nb O Nb Zr Nb", "tags": "110111110011111110000100100001110110001000001000001010101010001011100111111222121221212111212211212222212221112112122112121111122212212211122211111111111111111111111111111111111111111", "positions_angstrom": [[9.583, 1.461, 11.88], [3.052, 3.596, 11.77], [5.498, 1.942, 7.904], [5.086, 7.754, 11.887], [9.177, 4.92, 17.546], [3.553, 8.088, 9.765], [2.543, 6.874, 9.509], [4.639, 9.734, 13.814], [8.62, 5.064, 6.805], [3.021, 6.167, 8.111], [3.398, 1.28, 12.637], [7.693, 3.969, 11.418], [4.836, 8.62, 10.555], [6.941, 2.685, 12.076], [5.001, 5.215, 11.925], [9.929, 6.11, 13.344], [7.294, 6.519, 11.722], [2.45, 4.68, 5.902], [6.457, 4.384, 8.134], [3.416, 8.642, 6.366], [3.221, 0.674, 7.544], [8.271, 5.724, 9.4], [1.993, 8.897, 7.162], [6.089, 3.212, 7.082], [5.874, 3.97, 15.93], [8.752, 9.887, 7.427], [2.376, 6.126, 6.596], [6.188, 8.374, 7.917], [5.011, 3.895, 6.079], [3.573, 1.707, 9.98], [3.369, 5.152, 11.991], [3.906, 2.263, 11.465], [9.232, 0.253, 6.127], [8.25, 5.44, 11.002], [6.739, 2.714, 15.291], [0.744, 7.982, 7.688], [3.233, 3.182, 7.897], [9.786, 8.64, 7.599], [1.066, 7.506, 9.218], [7.53, 5.58, 7.921], [8.826, 3.444, 6.706], [0.48, 1.343, 7.745], [0.002, 1.269, 6.185], [3.533, 9.895, 5.335], [2.584, 5.917, 10.796], [3.462, 3.5, 6.298], [7.404, 2.807, 6.234], [4.726, 8.61, 7.299], [8.807, 0.345, 8.746], [3.287, 2.171, 5.391], [8.768, 5.424, 14.327], [3.953, 1.818, 8.446], [10.158, 0.099, 12.481], [2.821, 0.724, 5.938], [0.347, 3.242, 16.052], [9.991, 2.781, 5.778], [5.509, 2.456, 11.409], [9.069, 2.975, 8.248], [5.875, 6.472, 12.458], [6.768, 6.92, 7.498], [9.789, 1.638, 8.805], [0.836, 6.633, 6.758], [3.674, 10.181, 12.619], [7.237, 9.408, 7.253], [4.476, 10.043, 11.191], [10.171, 1.829, 10.388], [6.677, 2.765, 13.679], [3.229, 7.18, 5.685], [1.272, 0.677, 5.424], [9.671, 5.706, 11.78], [7.959, 1.451, 11.798], [6.089, 8.602, 9.522], [3.806, 5.854, 18.234], [8.906, 5.456, 21.983], [8.922, 1.992, 21.902], [10.004, 5.407, 25.616], [1.946, 5.413, 25.655], [7.515, 3.665, 23.847], [2.409, 8.979, 20.357], [0.798, 0.157, 25.235], [3.687, 0.226, 20.088], [10.041, 3.656, 23.658], [1.948, 8.906, 25.655], [6.217, 1.899, 21.88], [4.748, 5.419, 25.597], [10.309, 0.054, 21.575], [3.379, 8.912, 24.12], [7.597, 5.333, 20.26], [10.392, 3.609, 21.567], [8.833, 0.133, 20.228], [4.75, 1.918, 25.598], [6.211, 9.077, 21.631], [10.04, 7.159, 23.659], [4.789, 7.164, 23.638], [0.992, 5.299, 21.44], [4.736, 9.479, 16.646], [8.632, 5.414, 24.143], [6.642, 7.122, 20.136], [8.631, 1.915, 24.142], [0.799, 7.159, 25.237], [7.517, 7.166, 23.847], [6.04, 0.167, 25.23], [4.748, 8.916, 25.594], [10.248, 3.179, 18.123], [0.8, 3.658, 25.237], [2.26, 0.159, 23.837], [4.788, 3.662, 23.642], [3.679, 8.925, 22.011], [8.895, 8.73, 21.854], [3.674, 5.485, 21.855], [6.041, 3.666, 25.23], [6.542, 3.476, 20.093], [1.187, 0.116, 20.052], [7.188, 5.416, 25.66], [3.671, 1.982, 22.003], [2.263, 3.662, 23.84], [10.004, 8.915, 25.614], [5.094, 0.267, 21.551], [6.179, 5.346, 21.752], [1.95, 1.908, 25.655], [3.602, 3.66, 19.905], [6.041, 7.166, 25.227], [3.218, 4.391, 16.17], [9.109, 6.883, 19.725], [5.126, 7.189, 21.562], [4.683, 4.059, 17.648], [0.809, 1.201, 17.592], [3.38, 1.911, 24.123], [7.191, 1.918, 25.665], [7.513, 0.168, 23.848], [2.527, 5.567, 19.976], [7.188, 8.918, 25.661], [3.379, 5.414, 24.122], [2.38, 1.792, 20.427], [2.26, 7.162, 23.835], [8.631, 8.917, 24.141], [0.861, 2.901, 19.768], [3.772, 7.367, 20.015], [6.54, 4.99, 18.196], [4.788, 0.165, 23.641], [10.008, 1.908, 25.611], [10.039, 0.155, 23.656], [10.258, 7.099, 21.463], [5.044, 3.633, 21.533], [8.227, 3.341, 15.651], [2.977, 5.777, 13.43], [0.937, 8.817, 21.801], [5.962, 6.617, 14.053], [10.344, 8.761, 17.743], [7.244, 8.994, 15.123], [1.199, 7.27, 19.797], [5.47, 8.958, 18.919], [3.577, 7.276, 15.76], [1.066, 4.991, 18.547], [9.88, 10.022, 15.513], [0.608, 9.454, 13.773], [10.302, 7.64, 13.579], [8.67, 7.162, 16.682], [10.429, 6.589, 18.006], [7.484, 9.03, 20.038], [2.277, 9.377, 12.705], [9.077, 3.818, 20.032], [4.654, 2.09, 17.891], [8.518, 2.061, 18.47], [1.015, 6.497, 16.236], [6.512, 1.314, 16.015], [5.315, 8.342, 14.979], [1.85, 9.824, 15.428], [8.549, 9.043, 16.403], [4.436, 7.803, 17.901], [5.879, 7.107, 16.857], [7.47, 5.452, 16.519], [0.606, 5.072, 13.95], [2.614, 8.977, 18.148], [7.651, 9.749, 17.88], [6.42, 0.568, 19.767], [9.932, 2.576, 13.088], [7.825, 1.963, 20.221], [9.875, 3.68, 14.611], [1.006, 1.838, 21.963], [1.19, 9.977, 17.14], [5.718, 0.409, 17.686], [2.484, 5.833, 15.308]]}, "structure_after_r2SCAN": {"cell_angstrom": [10.5, 10.5, 31.0], "elements": "Si O O O O O Si O O O O O Si Si O Si O O O Si O O O Si O Si Si Si O O Si Si O Si Si Si O O O Si Si O Si O O Si O O O O O Si O Si O O O O Si O Si O Si O O O O O O O O O O O O O O O Hf Hf O O O O O Hf Hf Hf Hf O O O O O O O Hf O Hf Hf O Hf O Hf Hf O O O O O Hf O O O O O O Hf O O O Hf O O Hf Hf O Hf O O Hf O Hf Hf O Hf O O O O O O Hf Hf O O O O O O O O O O O Zr O O Zr Zr O O O O O O Zr O Nb Nb O Zr O O O O O Nb Nb O Nb Zr Nb", "tags": "110111110011111110000100100001110110001000001000001010101010001011100111111222121221212111212211212222212221112112122112121111122212212211122211111111111111111111111111111111111111111", "positions_angstrom": [[9.611, 1.379, 11.759], [3.182, 3.628, 11.748], [5.498, 1.942, 7.904], [5.37, 7.852, 12.056], [9.251, 4.932, 17.114], [3.688, 7.944, 9.934], [2.567, 6.878, 9.507], [4.675, 9.829, 13.767], [8.62, 5.064, 6.805], [3.021, 6.167, 8.111], [3.56, 1.352, 12.59], [7.824, 3.928, 11.275], [4.978, 8.587, 10.632], [7.005, 2.657, 11.864], [5.076, 5.346, 11.632], [10.143, 6.06, 13.12], [7.462, 6.466, 11.651], [2.45, 4.68, 5.902], [6.457, 4.384, 8.134], [3.416, 8.642, 6.366], [3.221, 0.674, 7.544], [8.353, 5.739, 9.322], [1.993, 8.897, 7.162], [6.089, 3.212, 7.082], [5.981, 3.889, 15.692], [8.752, 9.887, 7.427], [2.376, 6.126, 6.596], [6.188, 8.374, 7.917], [5.011, 3.895, 6.079], [3.535, 1.677, 9.966], [3.458, 5.194, 11.842], [4.001, 2.303, 11.378], [9.232, 0.253, 6.127], [8.394, 5.398, 10.892], [6.835, 2.652, 15.034], [0.744, 7.982, 7.688], [3.233, 3.182, 7.897], [9.786, 8.64, 7.599], [1.122, 7.575, 9.226], [7.53, 5.58, 7.921], [8.826, 3.444, 6.706], [0.48, 1.343, 7.745], [0.002, 1.269, 6.185], [3.533, 9.895, 5.335], [2.502, 5.832, 10.716], [3.462, 3.5, 6.298], [7.404, 2.807, 6.234], [4.726, 8.61, 7.299], [8.807, 0.345, 8.746], [3.287, 2.171, 5.391], [8.96, 5.401, 14.081], [3.953, 1.818, 8.446], [10.156, -0.029, 12.253], [2.821, 0.724, 5.938], [0.533, 3.234, 15.788], [9.991, 2.781, 5.778], [5.587, 2.508, 11.141], [9.069, 2.975, 8.248], [6.051, 6.401, 12.382], [6.768, 6.92, 7.498], [9.789, 1.638, 8.805], [0.836, 6.633, 6.758], [3.775, 10.256, 12.534], [7.237, 9.408, 7.253], [4.627, 10.055, 11.141], [10.255, 1.845, 10.339], [6.647, 2.74, 13.436], [3.229, 7.18, 5.685], [1.272, 0.677, 5.424], [9.852, 5.638, 11.57], [7.991, 1.393, 11.635], [6.16, 8.542, 9.532], [3.918, 5.825, 17.908], [8.948, 5.43, 21.593], [8.938, 2.011, 21.494], [10.032, 5.389, 25.215], [1.975, 5.395, 25.254], [7.543, 3.646, 23.446], [2.448, 8.956, 19.988], [0.827, 0.139, 24.834], [3.72, 0.206, 19.696], [10.069, 3.638, 23.257], [1.976, 8.888, 25.254], [6.233, 1.896, 21.519], [4.776, 5.401, 25.196], [10.356, 0.03, 21.186], [3.407, 8.893, 23.719], [7.607, 5.315, 19.816], [10.409, 3.611, 21.182], [8.872, 0.127, 19.857], [4.778, 1.9, 25.197], [6.251, 9.071, 21.267], [10.069, 7.14, 23.258], [4.818, 7.145, 23.237], [1.027, 5.29, 21.057], [4.82, 9.401, 16.308], [8.66, 5.396, 23.742], [6.676, 7.119, 19.768], [8.659, 1.896, 23.741], [0.827, 7.141, 24.836], [7.545, 7.148, 23.446], [6.068, 0.149, 24.829], [4.777, 8.898, 25.193], [10.318, 3.229, 17.77], [0.828, 3.64, 24.836], [2.289, 0.141, 23.436], [4.817, 3.644, 23.241], [3.72, 8.907, 21.621], [8.929, 8.708, 21.459], [3.7, 5.473, 21.459], [6.069, 3.647, 24.829], [6.533, 3.416, 19.642], [1.214, 0.077, 19.653], [7.217, 5.398, 25.259], [3.682, 1.966, 21.593], [2.291, 3.644, 23.439], [10.032, 8.897, 25.213], [5.131, 0.26, 21.157], [6.204, 5.305, 21.318], [1.979, 1.89, 25.254], [3.649, 3.638, 19.49], [6.069, 7.148, 24.826], [3.319, 4.325, 15.917], [9.145, 6.856, 19.343], [5.174, 7.178, 21.178], [4.788, 3.997, 17.388], [0.985, 1.231, 17.299], [3.408, 1.893, 23.722], [7.22, 1.9, 25.264], [7.541, 0.15, 23.447], [2.57, 5.552, 19.602], [7.217, 8.9, 25.26], [3.407, 5.396, 23.721], [2.398, 1.767, 20.015], [2.288, 7.143, 23.434], [8.659, 8.899, 23.74], [0.898, 2.932, 19.422], [3.825, 7.362, 19.638], [6.669, 5.036, 17.848], [4.816, 0.146, 23.24], [10.037, 1.89, 25.21], [10.067, 0.137, 23.255], [10.292, 7.071, 21.075], [5.082, 3.591, 21.135], [8.343, 3.259, 15.299], [3.167, 5.9, 13.257], [0.972, 8.797, 21.426], [6.176, 6.374, 13.989], [10.394, 8.774, 17.402], [7.356, 8.967, 14.746], [1.25, 7.255, 19.423], [5.516, 8.966, 18.593], [3.713, 7.225, 15.535], [1.109, 4.993, 18.174], [9.983, 10.078, 15.222], [0.72, 9.431, 13.539], [10.509, 7.589, 13.342], [8.774, 7.186, 16.285], [10.464, 6.604, 17.638], [7.528, 9.015, 19.679], [2.381, 9.454, 12.47], [9.096, 3.824, 19.63], [4.703, 2.026, 17.538], [8.615, 2.032, 18.083], [1.122, 6.548, 15.928], [6.652, 1.238, 15.741], [5.445, 8.284, 14.656], [1.969, 9.839, 15.158], [8.637, 9.068, 16.067], [4.506, 7.772, 17.575], [6.028, 7.131, 16.551], [7.488, 5.538, 16.102], [0.807, 5.014, 13.699], [2.69, 8.948, 17.803], [7.71, 9.705, 17.546], [6.466, 0.568, 19.401], [10.028, 2.462, 12.942], [7.887, 1.954, 19.801], [10.011, 3.649, 14.386], [1.03, 1.803, 21.565], [1.275, 9.996, 16.848], [5.746, 0.353, 17.358], [2.594, 5.79, 15.096]]}, "run_times": ["melt and quench of 2 cells with the learned potential PET-MAD, 64 runs (183 atoms): 2,606 to 5,944 s each on 4 vCPUs (AMD EPYC, Intel Xeon).", "r²SCAN relaxation, 127 runs (183 atoms): 111 to 763 s each on 16 vCPUs (AMD EPYC, Intel Xeon).", "HSE06 single point, 4 runs (183 atoms): 611 to 882 s each on 16 vCPUs (AMD EPYC, Intel Xeon)."]}